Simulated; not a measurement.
{"formula": "KMgF3", "space_group": "Pm-3m", "property": "relaxed structure and ground state", "method": {"name": "MS2", "program": "VASP 6.6.1", "in_general": "The crystal is relaxed with density functional theory in VASP, a plane-wave PAW code, using MS2, a meta-GGA functional, with spin. DFT starts from a learned potential's guess (PET-MAD or PET-OMat) where that lies near the starting structure, and from the starting structure too where the guess goes far. A few collinear magnetic orders are tried wherever a moment survives, and the relaxation keeps the starting symmetry unless such an order lowers it. All this is at 0 K, for perfectly ordered crystals, without zero-point energy, spin–orbit coupling, a Hubbard U or long-range dispersion forces. VASP gives the energies, forces and stresses, and our own optimiser moves the atoms and the cell, with the stress corrected for the finite cutoff. In our tests, runs on one structure settled in states up to 0.17 eV per atom apart, and volumes were up to 8% too small."}, "values": {"volume_Å3_per_atom": 12.63, "density_g_per_cm3": 3.17, "formation_energy_eV_per_atom": -3.294, "band_gap_eV": 7.8, "least_direct_gap_eV": 8.13, "magnetic_order": "none"}, "structure": {"cell": {"a": 3.982}, "sites": [["K", "1a", 0, 0, 0], ["Mg", "1b", 0.5, 0.5, 0.5], ["F", "3c", 0, 0.5, 0.5]], "relaxed_in": "MS2", "starting_structure": "a measured one from the Crystallography Open Database", "before_relaxation": {"space_group": "Pm-3m", "cell": {"a": 3.99}, "sites": [["K", "1a", 0, 0, 0], ["Mg", "1b", 0.5, 0.5, 0.5], ["F", "3c", 0, 0.5, 0.5]]}}, "measured": ["Measured at an unlisted temperature: a = 3.990 Å (Chakhmouradian et al., Physics and Chemistry of Minerals, 2001; COD 9006966). The relaxed volume is 0.6% smaller."], "notes_on_the_results": {"notes": ["Relaxed KMgF₃: space group Pm-3m, 5 atoms in the primitive cell, 12.63 Å³ per atom, 3.17 g/cm³", "Neighbours: K has 12 F at 2.82 Å [KF₁₂ cuboctahedron]. Mg has 6 F at 1.99 Å [MgF₆ octahedron]. F has 2 Mg at 1.99 Å (180° apart) and 4 K at 2.82 Å. The shortest K–Mg distance is 3.45 Å, K–K 3.98 Å and Mg–Mg 3.98 Å.", "Formation energy: −3.294 eV per atom, from bcc K (space group Im-3m), hcp Mg (space group P6_3/mmc) and F₂ molecules.", "Magnetism: no moments survive from a start with parallel spins.", "Band gap (MS2): 7.80 eV, indirect, from R to Γ. The least direct gap is 8.13 eV, at Γ."]}, "run_times": {"this_calculation": ["VASP, MS2 single point, 2 runs (5 atoms): 23 s (5×5×5 k-mesh, spin-polarised, light settings) and 24 s (500 k-points) on 4 vCPUs (Intel Xeon).", "The learned potential PET-OMat, finite-difference Hessian to precondition DFT's relaxation (5 atoms): 7 s on 4 vCPUs (Intel Xeon).", "VASP, MS2 relaxation (5 atoms, 5×5×5 k-mesh, 3 steps): 42 s on 4 vCPUs (Intel Xeon).", "VASP, MS2 single point with band energies (5 atoms, 128 k-points, bands at 49 k-points): 51 s on 4 vCPUs (Intel Xeon).", "Together these used 9.8 vCPU-minutes."]}}